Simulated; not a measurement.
{"formula": "CoNi3Si8", "space_group": "Pm-3m", "property": "dilute substitutional solute", "of": {"solute": "Zr"}, "method": {"name": "r²SCAN supercell, relaxed in a fixed cell and corrected for its strain", "program": "dft", "known_error": "In pure non-magnetic metals, plain r²SCAN missed 22 measured heats of solution by 0.13 eV on average and up to 0.5, 32 changes of volume by 0.6 Å³ and up to 3.8, with transition metals' the worst, and 18 bindings with a vacancy by 0.07 eV and up to 0.2, and all three heats at saturation were 0.3 to 0.7 eV too high; no compound was checked."}, "notes": ["One atom of Zr took the place of one of Si or Co or Ni in a supercell of 48 atoms that repeats every 9.3 Å, and the atoms were relaxed in the fixed cell. Each of three unlike sites was calculated.", "No site between the atoms was calculated. Each relaxation kept its starting symmetry, so a lower form with less would have been missed. Zero-point motion and the entropy of vibrations are left out."], "structure": {"cell": {"a": 5.351}, "sites": [["Co", "1a", 0, 0, 0], ["Ni", "3c", 0, 0.5, 0.5], ["Si", "8g", 0.2481, 0.2481, 0.2481]], "relaxed_in": "r²SCAN", "starting_structure": "an ordered model of a disordered alloy, made by putting other elements into a structure from the Materials Project or the Crystallography Open Database and relaxing it with the learned potential PET-OMat"}, "values": {"replaces": "Si", "heat_of_solution_from_its_element_eV": 0.46, "chemical_potential_of_the_replaced_atom_for_that_heat_from_its_element_eV": -0.21, "heat_of_solution_at_saturation_eV": 2.63, "change_of_volume_Å3_per_solute_atom": 13.8, "strongest_binding_with_a_neighbouring_vacancy_that_is_not_rare_at_that_chemical_potential_eV": 0.55, "that_vacancy_is_of": "Si"}, "ground_state": {"method": "r²SCAN", "program": "dft", "energy_above_hull_meV_per_atom": 0, "magnetic_order": "none"}, "notes_on_the_results": {"notes": ["Its heat of solution on Si is 0.46 eV, counted from ω-Zr (space group P6/mmm, lower in r²SCAN than its usual form). That is for the growth of the host that favours the solute most, with a chemical potential, counted from the element at 0 K, of −0.21 eV for Si, in equilibrium with solid CoNiSi₄ from the Materials Project and solid NiSi from the Materials Project. It would be 3.01 eV on Co and 3.42 eV on Ni, in the growth that favours each. So those differences aren't site preferences. In a growth in which the host is poorest in Si, the Zr prefers the site of Si to that of Co by 3.29 eV. In a growth in which the host is poorest in Co, the Zr prefers the site of Si to that of Co by 2.34 eV. In a growth in which the host is poorest in Ni, the Zr prefers the site of Si to that of Co by 2.66 eV. At saturation the heat on Si is 2.63 eV, with chemical potentials, counted from the elements at 0 K, of −1.97 eV for Zr and 0.00 eV for Si, in equilibrium with solid CoNiSi₄ from the Materials Project and solid ZrNi₂Si₃ from Alexandria. That heat depends on how stable solid ZrNi₂Si₃ really is, for which only a predicted structure was used. The higher that is, the less dissolves.", "Relaxing moves the nearest atoms: 1 Co by 0.10 Å outwards; 3 Ni by 0.12 Å outwards on average; 6 Si by 0.07 Å outwards on average. By the cell's stress and the host's bulk modulus, each atom of Zr would swell the crystal by 13.8 Å³, or 108% of a mean atom's volume. For the fixed cell's strain, 0.11 eV has been taken off its energy there. For so large a misfit, larger cells changed the heats by up to 0.2 eV in our tests. The Zr has next to no moment.", "Its binding energy with a vacancy of Si at 2.70 Å is 0.55 eV, so they attract. There the Zr, which is on Si, moves 0.61 Å towards the empty site, which is 23% of the way. With other neighbours it is 1.42 eV for Co at 2.30 Å, 1.04 eV for Ni at 2.32 Å and 0.48 eV for Si at 2.65 Å. Each is counted from the solute and the vacancy in cells of their own, with every cell corrected for its strain. With the vacancy of Co at 2.30 Å, the Zr has gone 49% of the way to that site, and the pair might part more easily by leaving it there. A lone vacancy takes 1.17 eV on Si, 2.08 eV on Ni and 2.56 eV on Co, in the growth for which the heat of solution is given. A kind that takes over 0.3 eV more than the cheapest is rare, and its binding doesn't count."]}, "run_times": {"this_property": ["Choice of a supercell: 2 s on 16 vCPUs (AMD EPYC).", "r²SCAN single point, 3 runs (12 atoms, 1,372 k-points): 10 to 15 s each on 4 vCPUs (AMD EPYC), summing to 39 s.", "r²SCAN single point, 24 runs: from 13 s (48 atoms, 3×3×3 k-mesh, spin-polarised) to 3.6 min (47 atoms, 7×7×7 k-mesh) on 16 vCPUs, summing to 25 min.", "r²SCAN relaxation in a fixed cell, 20 runs (3×3×3 k-mesh): from 12 s (48 atoms, 4 steps) to 67 s (47 atoms, 7 steps) on 16 vCPUs (AMD EPYC), summing to 9.8 min.", "Together these used 9.3 vCPU-hours.", "Its runs, timed or not, include those on the perfect crystal, but not any shared ones behind its elements' energies and its competing phases."]}}